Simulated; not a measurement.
{"formula": "Hf3Fe2Cu", "space_group": "P4/mmm", "property": "magnetic moments under pressure", "method": {"name": "r²SCAN, from cells of slightly less and more volume with the shape and atoms relaxed, at 0 K", "program": "dft", "known_error": "In our tests of r²SCAN on three strongly magnetic metals, the net moment's fall with pressure was within 12% of the measured one in two of them, but three times too small in YFe₂, and in 29 crystals whose d ln m/d ln V was 1 or more, another meta-GGA found no magnetic order in half, and typically differed by a factor of two in the rest."}, "notes": ["The values leave out spin–orbit coupling.", "The remaining notes are on the crystal's structure and ground state.", "r²SCAN puts the magnetic metals Cr, Fe and Co too low in energy beside many of their compounds, so one that has been made can seem unstable, most of all where that element is among its competing phases.", "r²SCAN can give a metal moments that are too large, or that the real one lacks, and can choose the wrong order."], "caution": "The crystal's structure or ground state is in some doubt; see the notes after the results.", "values": {"log_moment_slope_with_log_volume": 3.25, "hydrostatic_bulk_modulus_GPa": 136}, "structure": {"cell": {"a": 3.168, "c": 9.607}, "sites": [["Hf", "1a", 0, 0, 0], ["Hf", "2g", 0, 0, 0.3233], ["Fe", "2h", 0.5, 0.5, 0.1678], ["Cu", "1d", 0.5, 0.5, 0.5]], "relaxed_in": "r²SCAN", "starting_structure": "a calculated one from the Alexandria database"}, "ground_state": {"method": "r²SCAN", "program": "dft", "energy_above_hull_meV_per_atom": 73, "magnetic_order": "antiferromagnetic", "kind_of_order_is_decided_in_this_method": false}, "notes_on_the_results": {"notes": ["With 2% less and more volume (steps of 0.02 in ln V), and the shape and atoms relaxed, in the same magnetic order, the pressure changes by +2.88 and −2.58 GPa, which is a bulk modulus of 136 GPa. Each 1% of volume changes a by 0.34% and c by 0.31%.", "The integral of the spin density's size, which is 0.75 μB per atom, changes by −6.04% when squeezed and by +6.94% when stretched, so d ln m/d ln V is 3.25.", "The remaining notes are on the crystal's structure and ground state.", "The magnetic order is undecided, since the lowest states are too close to rank with confidence."]}, "run_times": {"this_property": ["r²SCAN relaxation in a fixed cell, 5 runs (12 atoms, 484 k-points, spin-polarised): from 50 s (2 steps) to 1.7 min (4 steps) on 16 vCPUs, summing to 5.5 min."]}}